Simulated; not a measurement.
{"formula": "La15MgIn4", "space_group": "P4/mmm", "property": "relaxed structure and formation energy", "method": {"name": "r²SCAN", "program": "dft", "known_error": "On alloys and other crystals with few anions or none in our tests, it missed measured formation enthalpies by 0.05 eV per atom and volumes by 1.5% on average. Its competing phases and elements may have used any of our builds. Put on one zero, their energies agreed within 0.13 meV per atom in nine of ten, but about one magnetic run in fifty ended in another state."}, "notes": ["A learned potential took the relaxation's first steps, and DFT finished it. No distortion of lower symmetry was looked for, except any that an order of spins or orbitals brings, so the crystal may be unstable against one.", "The hull is built from a list of measured and predicted phases of these elements, in the same method. Most of those were relaxed by a learned potential and then loosely by DFT, which in a few left the potential's cell as it was.", "The states at the Fermi level are averaged over about 0.1 eV.", "A label such as La1 counts that element's sites, in the structure's order.", "The formation energy is relative to double hcp La, hcp Mg and tetragonal In.", "Our list of phases has no other structure of this formula, so none was compared.", "r²SCAN can give a metal moments that are too large, or that the real one lacks, and can choose the wrong order."], "values": {"formation_energy_eV_per_atom": -0.315, "energy_above_hull_meV_per_atom": 14, "cohesive_energy_eV_per_atom": 3.83, "band_gap_eV": 0.0, "states_at_fermi_level_per_eV_per_atom": 1.22, "unenhanced_sommerfeld_coefficient_mJ_per_K2_per_mol_of_atoms": 2.87, "density_g_per_cm3": 6.48, "volume_Å3_per_atom": 32.91, "magnetic_order": "ferrimagnetic", "kind_of_order_is_decided_in_this_method": true, "net_moment_μB_per_formula_unit": 2.23, "dimensions_of_bonding": 3, "is_polar": false, "nearest_neighbours_Å": {"La–La": 3.55, "La–In": 3.58, "La–Mg": 3.6}, "neighbours": {"La1": "4 Mg at 3.60 Å and 8 La at 3.63 Å [cuboctahedron]", "La2, La3, La4 and La6": "8 La at 3.55 to 3.61 Å and 4 In at 3.58 to 3.60 Å [cuboctahedron]", "La5": "8 La (2 at 3.55, 4 at 3.60 and 2 at 3.63 Å), 2 In at 3.58 Å and 2 Mg at 3.63 Å [cuboctahedron]", "Mg": "12 La (4 at 3.60 and 8 at 3.63 Å) [cuboctahedron]", "In1 and In2": "12 La at 3.58 to 3.60 Å [cuboctahedron]"}, "lowest_mixture_of_other_formulas": [{"formula": "La3In", "space_group": "P6_3/mmc", "share_of_atoms": 0.8, "formation_energy_eV_per_atom": -0.392, "structure_is_by_analogy": true}, {"formula": "La4Mg", "space_group": "I4/mmm", "share_of_atoms": 0.167, "formation_energy_eV_per_atom": -0.065, "structure_is_from": "the Materials Project"}, {"formula": "LaMg", "space_group": "Pm-3m", "share_of_atoms": 0.033, "formation_energy_eV_per_atom": -0.125, "structure_is_from": "the Materials Project"}], "energy_above_that_mixture_meV_per_atom": 14}, "structure": {"cell": {"a": 5.093, "c": 25.378}, "sites": [["La", "1a", 0, 0, 0], ["La", "2e", 0, 0.5, 0.5], ["La", "2g", 0, 0, 0.1997], ["La", "2g", 0, 0, 0.4011], ["La", "4i", 0, 0.5, 0.102], ["La", "4i", 0, 0.5, 0.3008], ["Mg", "1c", 0.5, 0.5, 0], ["In", "2h", 0.5, 0.5, 0.2011], ["In", "2h", 0.5, 0.5, 0.4002]], "relaxed_in": "r²SCAN", "before_relaxation": {"source": "a calculated one from the Alexandria database", "space_group": "P4/mmm", "cell": {"a": 5.078, "c": 25.375}, "sites": [["La", "1a", 0, 0, 0], ["La", "2e", 0, 0.5, 0.5], ["La", "2g", 0, 0, 0.2002], ["La", "2g", 0, 0, 0.4005], ["La", "4i", 0, 0.5, 0.1017], ["La", "4i", 0, 0.5, 0.3006], ["Mg", "1c", 0.5, 0.5, 0], ["In", "2h", 0.5, 0.5, 0.2003], ["In", "2h", 0.5, 0.5, 0.4001]]}}, "notes_on_the_results": {"notes": ["The La₃In in the mixture lies 6 meV per atom below a measured form, which is in space group Pm-3m (COD 1538828).", "The relaxed crystal is itself among the listed phases, one from Alexandria."]}, "run_times": {"relaxation_and_ground_state": ["The learned potential PET-MAD, first guess at the structure, which DFT may not use (20 atoms): 11 s on 4 vCPUs (Intel Xeon).", "r²SCAN single point, 2 runs (20 atoms): 28 s (50 k-points, light settings) and 2.4 min (25 k-points, spin-polarised) on 4 vCPUs (Intel Xeon).", "r²SCAN single point, 11 runs (20 atoms, spin-polarised): from 26 s (50 k-points, light settings) to 2.3 min (324 k-points) on 16 vCPUs (Intel Xeon), summing to 10 min.", "r²SCAN relaxation, 2 runs (20 atoms, 50 k-points, spin-polarised, 5 steps): 1.7 to 2.3 min each on 16 vCPUs (Intel Xeon).", "r²SCAN single point with band energies (20 atoms, 324 k-points, bands at 57 k-points, spin-polarised): 6.7 min on 16 vCPUs (Intel Xeon).", "Together these used 5.8 vCPU-hours."]}}